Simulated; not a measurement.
{"formula": "BiB3O6", "space_group": "P2_1/c", "property": "relaxed structure and formation energy", "method": {"name": "r²SCAN", "program": "dft", "known_error": "On oxides and halides in our tests, it missed measured formation enthalpies by 0.07 eV per atom and volumes by 1% on average. Its competing phases and elements may have used one too. Put on one zero, their energies agreed within 0.13 meV per atom in nine of ten, but about one magnetic run in fifty ended in another state."}, "notes": ["A learned potential took the relaxation's first steps, and DFT finished it. No distortion of lower symmetry was looked for, except any that an order of spins or orbitals brings, so the crystal may be unstable against one.", "The values with spin–orbit coupling rest on a further run, with no atom moved. All the others leave it out. In our tests on four compounds of Pb, formation energies lay 0.12 eV per atom below measured enthalpies on average without the coupling, and 0.03 below with it.", "The hull is built from a list of measured and predicted phases of these elements, in the same method. Most of those were relaxed by a learned potential and then loosely by DFT, which in a few left the potential's cell as it was.", "Without spin–orbit coupling, which lowers free atoms of Tl, Pb, Bi and Po, the cohesive energy is too high.", "A label such as B1 counts that element's sites, in the structure's order.", "The formation energy is relative to rhombohedral Bi, α-rhombohedral B and O₂ molecules.", "The relaxed crystal is itself among the listed phases, one from the Materials Project.", "With spin–orbit coupling a gap in r²SCAN is usually too narrow, so it needn't be nearer the real one than the gap without."], "structure": {"cell": {"a": 4.425, "b": 6.735, "c": 14.001, "beta": 95.59}, "sites": [["Bi", "4e", 0.2206, 0.2017, 0.069], ["B", "4e", 0.1216, 0.081, 0.3599], ["B", "4e", 0.1726, 0.6899, 0.7476], ["B", "4e", 0.3436, 0.7409, 0.088], ["O", "4e", 0.0635, 0.1816, 0.2672], ["O", "4e", 0.158, 0.5632, 0.0936], ["O", "4e", 0.233, 0.6187, 0.8406], ["O", "4e", 0.2338, 0.6306, 0.506], ["O", "4e", 0.3413, 0.1891, 0.4273], ["O", "4e", 0.346, 0.6393, 0.6763]], "relaxed_in": "r²SCAN", "before_relaxation": {"source": "a calculated one from the Materials Project", "space_group": "P2_1/c", "cell": {"a": 4.414, "b": 6.706, "c": 13.999, "beta": 95.38}, "sites": [["Bi", "4e", 0.2259, 0.1995, 0.0706], ["B", "4e", 0.1227, 0.0813, 0.3604], ["B", "4e", 0.1725, 0.6882, 0.7471], ["B", "4e", 0.3436, 0.7413, 0.0867], ["O", "4e", 0.0644, 0.1826, 0.2674], ["O", "4e", 0.1587, 0.5626, 0.0935], ["O", "4e", 0.2362, 0.6187, 0.8402], ["O", "4e", 0.2364, 0.6305, 0.504], ["O", "4e", 0.3405, 0.1898, 0.4277], ["O", "4e", 0.3428, 0.6358, 0.6747]]}}, "values": {"formation_energy_eV_per_atom": -2.301, "energy_above_hull_meV_per_atom": 6, "cohesive_energy_eV_per_atom": 6.09, "band_gap_eV": 4.6, "gap_is_direct": false, "least_direct_gap_eV": 4.87, "density_g_per_cm3": 5.4, "volume_Å3_per_atom": 10.38, "magnetic_order": "none", "formation_energy_with_spin_orbit_eV_per_atom": -2.25, "band_gap_with_spin_orbit_eV": 3.76, "least_direct_gap_with_spin_orbit_eV": 3.85, "dimensions_of_bonding": 3, "is_polar": false, "nearest_neighbours_Å": {"B–O": 1.36, "Bi–O": 2.23}, "neighbours": {"Bi": "9 O at 2.23 to 2.93 Å [1 more O at 3.12 Å]", "B1 and B3": "4 O at 1.46 to 1.48 Å", "B2": "3 O (2 at 1.36 and 1 at 1.39 Å)", "O1 and O6": "2 B at 1.36 to 1.48 Å (120 to 121° apart) and 1 Bi at 2.77 to 2.93 Å", "O2 and O5": "2 B at 1.46 to 1.48 Å (118 to 127° apart) and 1 Bi at 2.23 to 2.48 Å", "O3": "2 B at 1.39 and 1.47 Å (117° apart) and 2 Bi at 2.75 and 2.88 Å", "O4": "1 B at 1.48 Å and 3 Bi (1 at 2.23, 1 at 2.41 and 1 at 2.77 Å)"}, "shortest_distances_of_other_pairs_Å": {"Bi–B": 3.09, "Bi–Bi": 3.77}, "lowest_mixture_of_other_formulas": [{"formula": "Bi2B8O15", "space_group": "P2_1", "share_of_atoms": 0.714, "formation_energy_eV_per_atom": -2.345, "structure_is_from": "the Materials Project"}, {"formula": "Bi3B5O12", "space_group": "Pnma", "share_of_atoms": 0.286, "formation_energy_eV_per_atom": -2.15, "structure_is_from": "the Materials Project"}], "energy_above_that_mixture_meV_per_atom": -12}, "measured": ["Measured on Bi(BO2)3 (C2): band gap 4.55 eV (single crystal).", "Measured on BiB3O6 (α, C2): density 5.033 g/cm³ (single crystal).", "Measured on BiB3O6 (C2): density 5.01 g/cm³.", "Measured on BiB3O6 (C2): density 4.9 g/cm³.", "Measured on BiB3O6 (C2): volume 11.13 Å³/atom (diffraction)."], "notes_on_the_results": {"notes": ["Through its 9 O, Bi shares edges with 4 Bi and 4 B, and corners with 7 B. Through its 4 O, B1 shares an edge with 1 Bi, and corners with 3 Bi and 4 B (B–O–B 117 to 127°). Through its 3 O, B2 shares an edge with 1 Bi, and corners with 2 Bi and 3 B (B–O–B 117 to 121°). Through its 4 O, B3 shares edges with 2 Bi, and corners with 2 Bi and 3 B (B–O–B 118 to 127°).", "The crystal lies 6 meV per atom above another structure of this formula, one from the Materials Project in space group Pca2_1. That structure has a formation energy of −2.307 eV per atom and 8.8 Å³ per atom, and is listed with 40 atoms in its primitive cell. On its own mesh of k-points, that structure's gap is 4.5 eV in r²SCAN. The Materials Project or the COD lists a sample in that space group.", "No moments survive from a start with parallel spins.", "The band gap is indirect, from the zone-boundary point k = (0, 0.5, 0) to a point near k = (0.5, 0.41, 0.05). The least direct gap lies at a point near k = (0.5, 0.42, 0). Here k is in the reciprocal axes of the conventional cell.", "Without spin–orbit coupling, a wide gap in r²SCAN of an oxide of Bi is typically within about 10% of the measured edge of absorption."]}, "run_times": {"relaxation_and_ground_state": ["The learned potential PET-MAD, first guess at the structure, which DFT may not use (40 atoms): 22 s on 4 vCPUs (AMD EPYC).", "r²SCAN single point, 2 runs (40 atoms): 12 s (30 k-points, spin-polarised) and 16 s (96 k-points) on 16 vCPUs (AMD EPYC).", "r²SCAN single point (40 atoms, 16 k-points): 13 s on 4 vCPUs (AMD EPYC).", "r²SCAN relaxation (40 atoms, 30 k-points, 7 steps): 14 s on 16 vCPUs (AMD EPYC).", "r²SCAN single point with band energies, 3 runs (40 atoms, 30 k-points): from 12 s (bands at 38 k-points) to 20 s (bands at 80 k-points) on 16 vCPUs (AMD EPYC), summing to 48 s.", "r²SCAN+SOC single point with band energies, 2 runs (40 atoms, 16 k-points): 24 s (bands at 14 k-points) and 28 s (with a search for the band edges over many further k-points) on 16 vCPUs (AMD EPYC).", "Together these used 40 vCPU-minutes."]}}